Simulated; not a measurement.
{"what": "The passage of one Zn atom through monolayer 1H-MoS₂ with no defect.", "series": ["Metals through monolayer 1H-MoS₂ with no defect (the metal changes)", "Zn through openings in monolayer 1H-MoS₂ (the opening changes)", "Zn through sheets with no defect (the sheet changes)"], "method": "Plane-wave PAW DFT in our DFT code, with a smooth cutoff about 450 eV, Gaussian smearing of 0.01 eV, a dipole correction and a search for lower electronic states at each minimum and top. Structures, and every value that names no other method, are from r²SCAN+rVV10 on Γ alone, at its own lattice constant. The values of HSE06+rVV10, rev-vdW-DF2, RPBE are single points at those structures, and not their own minima or saddles. HSE06's rVV10 has our DFT code's own fitted damping. RPBE has no dispersion. Each value under energies includes the change that r²SCAN+rVV10 gave on a Γ-centred 3×3 k-mesh. The periodic cell is neutral, with one guest, and the sheet free-standing, with no substrate, metal film or field. Energies are static, with no zero-point or thermal terms, and with collinear spin and no spin–orbit coupling.", "search": "The learned potential PET-MAD-S 1.6 proposed the structures: it dropped the atom on up to ten spots of each face (or of one, where they're alike) and put it at 16 random places in the sheet, all within 2.4 Å of the cell's middle, and relaxed 10 ways through, of which 2 had their minima relaxed in DFT. The minima and tops given here were then relaxed in r²SCAN+rVV10, with every atom free and the cell fixed, the tops by a climbing elastic band. The atom was also dropped on any of the usual sites that those lacked in r²SCAN+rVV10 itself. The path is the lowest over all those hops, which may be joined through copies by symmetry. Hops that looked far lower than the highest weren't climbed. No path was tried on which the atom stays behind in place of one of the sheet's, so a lower route may exist.", "lab_check": "The barriers are unchecked, as we found no measured one for a metal's passage through a known opening. Against related measurements, mostly on supported sheets or bulk crystals, r²SCAN+rVV10 missed two of our marks. Taking a top under the free atom's energy plus 0.3 eV as passable, it gave 4 of 5 reported outcomes (3 of them inferred with DFT's help), but not the only one that was blocked, Au at bilayer silica. For K on graphene it gave a binding 46% (0.46 eV) stronger, and a height just over 7% lower, than those on graphite, against marks of 25% and 7%. It met our marks on 6 bond lengths in graphene's holes (1.2% off on average; 4 are EXAFS fits of N-doped carbon powders) and on adatoms' sites and magnetism (5 of 6 right, but not Co's site).", "known_errors": "The search can miss a lower path or minimum. A second one, with other random starts and twice the effort, moved 5 of 58 random cases' barriers by over 0.1 eV: one down by 0.4 eV (53%), and four up by 8 to 14%. Another learned potential led DFT to a barrier over 0.1 eV lower in 2 of 27 (by 4 to 5%), and to such a deeper minimum in 1 of 28 (by 7% of its binding). Cells about twice as large moved 10 barriers by 0.05 eV on average (1.5% of their mean, but 45% of the smallest), and their binding energies by up to 7%, though the cases that depend most on the k-mesh weren't among them. In 4 cases VASP, on the same structures, differed by up to 0.02 eV in the barrier (at most 8%) and up to 0.13 eV in the binding energy (29% of that one).", "definitions": "A minimum counts if the guest has pulled none of the sheet's atoms from its place, or else only where no other was found. A landing is the lowest such one that an atom dropped from that side relaxed into, which can lie within the sheet, or at which the proposed paths stopped at over 2.1 Å from the middle on that side, if the way from there has the same top. A barrier is the path's top over that landing, so it leaves out the energy to get away again afterwards. The binding energy is the free atom's and the empty sheet's, less that of the deepest minimum that counts, which needn't lie on the path. A height is over the sheet's middle plane, as that lies about the atom. The solid metal is hcp Zn.", "empty_sheet": {"cell": "Mo27S54", "unstrained_lattice_constant_A": 3.172, "faces_are_alike": true, "widest_straight_channel_radius_to_the_nuclei_A": 1.83, "cell_moment_muB": {"r²SCAN+rVV10": 0.0, "HSE06+rVV10": 0.0, "rev-vdW-DF2": 0.0, "RPBE": 0.0}, "highest_filled_and_lowest_empty_level_from_the_upper_vacuum_eV": {"r²SCAN+rVV10": [-6.17, -4.39], "HSE06+rVV10": [-6.45, -4.27]}}, "free_atom_moment_muB": {"r²SCAN+rVV10": 0.0, "HSE06+rVV10": 0.0, "rev-vdW-DF2": 0.0, "RPBE": 0.0}, "energies": {"barrier_from_above_eV": {"r²SCAN+rVV10": 5.18, "HSE06+rVV10": 5.0, "rev-vdW-DF2": 5.67, "RPBE": 6.06}, "binding_energy_eV": {"r²SCAN+rVV10": 0.19, "HSE06+rVV10": 0.21, "rev-vdW-DF2": 0.15, "RPBE": -0.15}, "top_over_the_free_atom_eV": {"r²SCAN+rVV10": 4.98, "HSE06+rVV10": 4.79, "rev-vdW-DF2": 5.52, "RPBE": 6.22}, "deepest_minimum_over_the_solid_metal_eV": {"r²SCAN+rVV10": 1.49}, "top_over_the_solid_metal_eV": {"r²SCAN+rVV10": 6.67}}, "agreement": {"barrier_from_above": "The 4 functionals span 1.06 eV (20% of r²SCAN+rVV10's value), and agree on the sign.", "binding_energy": "The 4 functionals span 0.36 eV (189% of r²SCAN+rVV10's value), and differ in sign.", "top_over_the_free_atom": "The 4 functionals span 1.43 eV (29% of r²SCAN+rVV10's value), and agree on the sign."}, "rates": {"about": "log₁₀ of the passages a second of an atom at the upper landing, by Arrhenius's law with an assumed, and not calculated, attempt frequency of 10¹³ per second. It leaves out getting away on the far side, and the atom's leaving by easier ways.", "at_100_C": {"r²SCAN+rVV10": -57.0, "HSE06+rVV10": -54.5, "rev-vdW-DF2": -63.6, "RPBE": -68.8, "spread_in_decades": 14.3}, "at_400_C": {"r²SCAN+rVV10": -25.8, "HSE06+rVV10": -24.4, "rev-vdW-DF2": -29.5, "RPBE": -32.4, "spread_in_decades": 7.9}}, "landing_from_above": {"height_A": 4.21, "nearest_neighbours_A": {"S": [3.22, 3.23, 3.24]}, "guest_hirshfeld_moment_muB": 0.0, "guest_bader_charge_e": 0.1, "largest_move_of_a_sheet_atom_A": 0.02, "cell_moment_muB": {"r²SCAN+rVV10": 0.0, "HSE06+rVV10": 0.0, "rev-vdW-DF2": 0.0, "RPBE": 0.0}, "highest_filled_and_lowest_empty_level_from_the_upper_vacuum_eV": {"r²SCAN+rVV10": [-5.8, -4.4], "HSE06+rVV10": [-5.92, -4.25]}}, "top_of_the_path": {"height_A": 0.36, "nearest_neighbours_A": {"S": [2.19, 2.31, 2.32], "Mo": [2.43, 2.47, 2.73]}, "guest_hirshfeld_moment_muB": 0.0, "guest_bader_charge_e": 0.61, "sheet_bonds_opened": ["Mo–S from 2.40 to 4.21 Å", "Mo–S from 2.40 to 3.73 Å"], "sheet_bonds_made": ["Mo–S from 3.98 to 2.53 Å", "Mo–S from 3.98 to 2.53 Å"], "largest_move_of_a_sheet_atom_A": 1.47, "cell_moment_muB": {"r²SCAN+rVV10": 0.0, "HSE06+rVV10": 0.0, "rev-vdW-DF2": 0.0, "RPBE": 0.0}, "highest_filled_and_lowest_empty_level_from_the_upper_vacuum_eV": {"r²SCAN+rVV10": [-5.47, -5.0], "HSE06+rVV10": [-5.72, -4.84]}, "energy_of_bending_the_sheet_alone_eV": 6.96}, "path": {"about": "From above to below, in r²SCAN+rVV10, without the finer mesh. Energies count from the landing from above, and the images' include the smearing's entropy.", "steps": [{"minimum_eV": 0.0, "height_A": 4.21, "nearest_neighbours_A": {"S": [3.22, 3.23, 3.24]}}, {"hop": "climbed", "top_eV": 5.14, "images_height_A": [4.26, 3.6, 1.81, 0.36, -0.93, -1.66, -2.65, -4.12, -4.26], "images_eV": [0.01, 0.09, 2.97, 5.14, 4.81, 3.06, 1.81, 0.0, 0.01], "images_cell_moment_muB": [0, 0, 0, 0, 0, 0, 0, 0, 0]}, {"minimum_eV": 0.0, "height_A": -4.21, "nearest_neighbours_A": {"S": [3.22, 3.23, 3.24]}}], "higher_paths_tops_eV": [5.5]}, "structures": {"about": "Cartesian positions in Å, from r²SCAN+rVV10, of the guest and of 24 of the sheet's atoms about its way.", "cell": [[14.276, 8.242, 0.0], [-14.276, 8.242, 0.0], [0.0, 0.0, 17.0]], "empty": ["Mo 3.17 1.83 0.00", "Mo 0.00 1.83 0.00", "S 1.59 0.92 1.56", "S 1.59 0.92 -1.56", "S 0.00 3.66 1.56", "S 0.00 3.66 -1.56", "Mo -3.17 -3.66 0.00", "S -1.59 -4.58 1.56", "S -1.59 -4.58 -1.56", "Mo 0.00 -3.66 0.00", "S 1.59 -4.58 1.56", "S 1.59 -4.58 -1.56", "Mo -1.59 -0.92 0.00", "S 0.00 -1.83 1.56", "S 0.00 -1.83 -1.56", "Mo 1.59 -0.92 0.00", "S 3.17 -1.83 1.56", "S 3.17 -1.83 -1.56", "Mo -4.76 -0.92 0.00", "S -3.17 -1.83 1.56", "S -3.17 -1.83 -1.56", "Mo -3.17 1.83 0.00", "S -1.59 0.92 1.56", "S -1.59 0.92 -1.56"], "landing_from_above": ["Zn -1.59 -0.93 4.22", "Mo 3.17 1.83 0.00", "Mo 0.00 1.83 0.00", "S 1.59 0.92 1.56", "S 1.59 0.92 -1.56", "S 0.00 3.67 1.56", "S 0.00 3.66 -1.56", "Mo -3.17 -3.67 0.00", "S -1.59 -4.58 1.56", "S -1.59 -4.58 -1.55", "Mo 0.00 -3.66 0.00", "S 1.59 -4.58 1.56", "S 1.58 -4.58 -1.56", "Mo -1.59 -0.92 0.02", "S 0.01 -1.83 1.56", "S 0.00 -1.83 -1.55", "Mo 1.59 -0.91 0.00", "S 3.18 -1.83 1.56", "S 3.17 -1.83 -1.56", "Mo -4.76 -0.91 0.00", "S -3.18 -1.84 1.56", "S -3.17 -1.83 -1.55", "Mo -3.17 1.83 0.00", "S -1.58 0.92 1.56", "S -1.59 0.91 -1.55"], "top_of_the_path": ["Zn -0.57 -0.69 0.43", "Mo 3.21 1.82 0.03", "Mo 0.09 1.92 0.03", "S 1.68 0.94 1.60", "S 1.66 0.88 -1.48", "S 0.02 3.74 1.58", "S 0.03 3.71 -1.56", "Mo -3.25 -3.68 -0.01", "S -1.59 -4.51 1.59", "S -1.52 -4.48 -1.49", "Mo 0.10 -3.69 0.11", "S 1.71 -4.64 1.60", "S 1.63 -4.55 -1.51", "Mo -2.93 -0.31 -0.07", "S 0.41 -2.01 1.87", "S 0.19 -1.84 -1.43", "Mo 1.86 -0.97 0.10", "S 3.40 -1.91 1.63", "S 3.31 -1.88 -1.55", "Mo -5.17 -1.21 -0.06", "S -3.47 -1.92 1.58", "S -3.46 -1.97 -1.65", "Mo -3.09 2.17 -0.04", "S -1.60 1.04 1.57", "S -1.54 1.04 -1.56"]}, "run_times": ["relaxation with r²SCAN+rVV10 in our DFT code (3 atoms): 6 s on 8 vCPUs (AMD EPYC).", "starting structures, relaxed by the learned potential PET-MAD-S 1.6 (81 atoms): 48 s on 4 vCPUs (AMD EPYC).", "r²SCAN+rVV10 relaxations in our DFT code, with searches for lower electronic states, 9 runs (81 to 82 atoms): 88 to 250 s each on 16 vCPUs (AMD EPYC).", "a search for resting places and paths, by the learned potential PET-MAD-S 1.6 (82 atoms): 720 s on 8 vCPUs (AMD EPYC).", "r²SCAN+rVV10 climbing elastic band in our DFT code, with a search for lower electronic states at its top, 2 runs (82 atoms): 896 to 974 s each on 16 vCPUs (AMD EPYC).", "single points in our DFT code, with searches for lower electronic states, by r²SCAN+rVV10, rev-vdW-DF2, RPBE, 4 runs (1 to 82 atoms): 27 to 1,430 s each on 16 vCPUs (AMD EPYC).", "HSE06+rVV10 single point in our DFT code, started from r²SCAN+rVV10's, with searches for lower electronic states, 4 runs (1 to 82 atoms): 12 to 54 s each on one H200.", "single points in our DFT code, with searches for lower electronic states, by r²SCAN+rVV10 (81 atoms): 225 s on 16 vCPUs (AMD EPYC).", "r²SCAN+rVV10 relaxation of the solid metal in our DFT code (2 atoms): 20 s on 8 vCPUs (AMD EPYC)."]}